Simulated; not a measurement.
{"formula": "Li2CuO2", "space_group": "Immm", "property": "lattice thermal conductivity", "of": {"temperature_K": 600}, "method": {"name": "the phonons' Boltzmann equation with three-phonon, four-phonon and isotope scattering but none by spins, and wave-like tunnelling between branches, on forces from r²SCAN", "program": "Our DFT code, phono3py 4.13 and FourPhonon 1.3, with our own scripts for the force constants", "known_error": "In our test of r²SCAN near 300 K on 44 crystals that are bonded in three dimensions, it lay typically 13% above single crystals' measured values and 50% above polycrystals', and one in ten was off by a factor of 2. None of those was a metal or a magnet, or held hydrogen."}, "notes": ["The conductivity is a mean over directions, for the perfect lattice as it is at 0 K, whether or not that survives to this temperature.", "The force constants were fitted to the forces in 82 randomly displaced supercells, with Born charges found by perturbation theory in our DFT code with PBEsol+U, on the crystal as relaxed in that, with a U of 7 eV on Cu.", "The forces are those of the antiferromagnetic state that was calculated, at 0 K. Heat that the spins carry is left out, and so is their scattering of phonons. That scattering would lower the lattice's part, above all where the spins are disordered. In our test at 300 K, MnF₂, MnO and MnTe, and NiO and Fe₂O₃ with a U, came out at 0.7 to 1.4 times their measured conductivities, but Cr₂O₃ at 3.4 times.", "The strongest bonds set the cubic forces' share, which says little of a loosely held atom.", "The carriers' medians are weighted by the heat that each mode carries, and that of the free path needn't be the product of the other two. These medians follow whichever modes still carry the heat, so more scattering can raise them.", "The carriers' speed along a direction is only its part that way, and the figures that name no direction are of the mean.", "Branches are counted from the lowest at each wavevector.", "The phonons' mesh has 2,850 wavevectors, and a listed mode's share of the heat is that of all its equivalent wavevectors together. The modes nearest Γ also stand for the longer waves that the mesh misses, so their shares, and those of the lowest frequencies, depend on the mesh.", "Tunnelling between branches is in the conductivity, and is left out of the shares of the heat and of the medians.", "The crystal is taken as perfectly ordered, and any mixing of its elements on one kind of site, as in a solid solution, would usually lower the conductivity, and greatly if their masses differ widely.", "The heat capacity and the diffusivity too are the vibrations' alone.", "Wavevectors q are in the reciprocal axes of the conventional cell.", "The remaining notes are on the crystal's structure and ground state.", "r²SCAN can choose the wrong magnetic order, or give one to a crystal that really has none."], "caution": "The crystal's structure or ground state is in some doubt; see the notes after the results.", "values": {"conductivity_W_per_m_K": 11, "conductivity_by_axis_W_per_m_K": {"a": 17, "b": 7.1, "c": 8.7}, "isotopically_pure_conductivity_W_per_m_K": 11, "conductivity_in_100_nm_grains_W_per_m_K": 8.0, "conductivity_by_axis_within_one_100_nm_grain_W_per_m_K": {"a": 13, "b": 5.2, "c": 5.9}, "frequency_below_which_heat_is_carried_in_100_nm_grains_cm-1": {"50%": 142, "90%": 330}, "percent_of_heat_by_the_lowest_three_branches_in_100_nm_grains": 77, "lattice_thermal_diffusivity_mm2_per_s": 2.8, "isochoric_heat_capacity_MJ_per_m3_K": 3.94, "heat_carriers": {"median_free_path_nm": 14, "median_speed_km_per_s": 3.7, "median_lifetime_ps": 3.4, "percent_of_heat_capacity_that_carries_half_the_heat": 1.7}, "heat_carriers_along_the_best_direction": {"median_speed_km_per_s": 3.3, "median_lifetime_ps": 2.8, "percent_of_heat_capacity_that_carries_half_the_heat": 1.5}, "heat_carriers_along_the_worst_direction": {"median_speed_km_per_s": 2.6, "median_lifetime_ps": 3.9, "percent_of_heat_capacity_that_carries_half_the_heat": 0.92}, "frequency_below_which_heat_is_carried_cm-1": {"50%": 109, "90%": 289}, "percent_of_heat_by_frequency_cm-1": {"0 to 50": 18, "50 to 100": 27, "100 to 150": 20, "150 to 200": 12, "200 to 250": 10, "250 to 300": 5, "300 to 350": 3, "350 to 400": 2, "over 400": 4}, "percent_of_heat_by_branch": {"1": 25, "2": 25, "3": 34, "4": 6, "5": 3, "6": 2, "7 to 15": 6}, "modes_that_carry_the_most_heat": [{"branch": 3, "at": "q = (1/19, 1/15, 0)", "equivalent_wavevectors": 4, "frequency_cm-1": 60, "speed_km_per_s": 8.0, "lifetime_ps": 29, "percent_of_heat": 3.2}, {"branch": 2, "at": "q = (1/19, 0, 1/5)", "equivalent_wavevectors": 4, "frequency_cm-1": 44, "speed_km_per_s": 4.6, "lifetime_ps": 64, "percent_of_heat": 2.6}, {"branch": 3, "at": "q = (1/19, 0, 0)", "equivalent_wavevectors": 2, "frequency_cm-1": 55, "speed_km_per_s": 8.8, "lifetime_ps": 29, "percent_of_heat": 2.2}, {"branch": 3, "at": "q = (0, 0, 1/5)", "equivalent_wavevectors": 2, "frequency_cm-1": 52, "speed_km_per_s": 7.0, "lifetime_ps": 35, "percent_of_heat": 2.1}, {"branch": 2, "at": "q = (0, 1/15, 0)", "equivalent_wavevectors": 2, "frequency_cm-1": 20, "speed_km_per_s": 3.2, "lifetime_ps": 210, "percent_of_heat": 2.1}, {"branch": 1, "at": "q = (1/19, 0, 0)", "equivalent_wavevectors": 2, "frequency_cm-1": 19, "speed_km_per_s": 3.2, "lifetime_ps": 180, "percent_of_heat": 1.8}, {"branch": 3, "at": "q = (0, 1/15, 1/5)", "equivalent_wavevectors": 4, "frequency_cm-1": 58, "speed_km_per_s": 6.3, "lifetime_ps": 23, "percent_of_heat": 1.8}, {"branch": 2, "at": "q = (1/19, 1/15, 1/5)", "equivalent_wavevectors": 8, "frequency_cm-1": 49, "speed_km_per_s": 4.3, "lifetime_ps": 25, "percent_of_heat": 1.6}], "heat_capacity_weighted_anharmonic_linewidth_percent_of_frequency": 3.6, "cubic_forces_at_classical_thermal_displacements_percent_of_harmonic": 28, "four_phonon_percent_of_heat_carrying_phonons_scattering": 12, "tunnelling_percent_of_conductivity": 4}, "structure": {"cell": {"a": 2.859, "b": 3.661, "c": 9.255}, "sites": [["Li", "4i", 0, 0, 0.289], ["Cu", "2a", 0, 0, 0], ["O", "4j", 0.5, 0, 0.1435]], "relaxed_in": "r²SCAN", "starting_structure": "a measured one from the Crystallography Open Database"}, "ground_state": {"method": "r²SCAN", "program": "our DFT code", "energy_above_hull_meV_per_atom": 0, "magnetic_order": "antiferromagnetic"}, "notes_on_the_results": {"notes": ["The conductivity would be 15% higher without four-phonon scattering, and 1% lower in the relaxation-time approximation.", "Our own correction for the longest sound waves, which phono3py's mesh samples poorly, gives 9% of the conductivity.", "The grains' walls are taken to scatter every phonon. The conductivity in grains includes 0.46 W/(m K) of tunnelling, which was calculated again with the walls' scattering added to the modes' widths. The values by axis within one grain include tunnelling.", "Tunnelling isn't calculated again for the mean values without four-phonon scattering and with one isotope of each element, but is held at 0.46 W/(m K).", "By the fitted force constants, the lowest optical mode at Γ is 243 cm⁻¹, moving the atoms mostly along b, with 42% of its kinetic energy on Cu, 35% on O and 24% on Li; and the lowest mode of the waves that double the cell, at the zone-boundary point q = (0, 0, 1), is 88 cm⁻¹, moving the atoms mostly along b, with 71% of its kinetic energy on O and 29% on Li. A mode can be low because its atoms are heavy, so these shares needn't show which atom is held most loosely.", "A separate calculation of its harmonic spectrum, by frozen waves, found no imaginary mode at its own wavevectors.", "The remaining notes are on the crystal's structure and ground state.", "An estimate puts this formula's other structure higher. It rests on a stored DFT result in VASP's r²SCAN+rVV10, shifted by a fit to the scale of our DFT code's r²SCAN. Only the shift depends on a structure that a learned potential relaxed.", "Without a U, the gap in r²SCAN of a compound with moments on an open d shell can be several times too narrow."]}, "run_times": {"this_property": ["Drawing of randomly displaced supercells: 1 s on 4 vCPUs (Intel Xeon).", "Our DFT code, r²SCAN single point, 86 runs (spin-polarised): from 7 s (30 atoms, 24 k-points) to 30 s (50 atoms, 36 k-points) on 16 vCPUs (AMD EPYC), summing to 19 min.", "Our DFT code, PBEsol+U single point, 5 runs (10 atoms, spin-polarised): from 5 s (60 k-points, light settings) to 12 s (378 k-points) on 4 vCPUs (AMD EPYC), summing to 35 s.", "Our DFT code, PBEsol+U search for the lowest filling of the orbitals, 2 runs (10 atoms, 30 k-points, spin-polarised, light settings): 4 to 6 s each on 4 vCPUs (AMD EPYC).", "Our DFT code, PBEsol+U relaxation (10 atoms, 100 k-points, spin-polarised, 6 steps): 14 s on 4 vCPUs (AMD EPYC).", "Our DFT code, PBEsol+U single point with band energies (10 atoms, 378 k-points, bands at 139 k-points, spin-polarised): 8 s on 16 vCPUs (AMD EPYC).", "Our DFT code, PBEsol+U single point with band energies, 2 runs (10 atoms, 378 k-points, spin-polarised): 10 s (bands at 7 k-points) and 13 s (bands at 42 k-points) on 4 vCPUs (AMD EPYC).", "Our DFT code, PBEsol+U DFPT permittivity and Born charges with their ground state (10 atoms, 140 k-points, further k-points of its own for the field's response, spin-polarised): 15 s on 16 vCPUs (AMD EPYC).", "phono3py and FourPhonon, phonon Boltzmann transport with three-phonon scattering and randomly sampled four-phonon processes, after a fit of force constants to given forces (5 atoms, 2,850 three-phonon q-points): 5.6 min on 16 vCPUs (AMD EPYC).", "Together these used 6.8 vCPU-hours."]}}